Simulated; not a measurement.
{"formula": "Mg4B2S6O25", "space_group": "P-3", "property": "orbital make-up of the electronic states", "method": {"name": "r²SCAN, with Löwdin's projections of the states", "program": "our DFT code", "known_error": "In our tests on 61 crystals, our DFT code and VASP agreed within 0.05 eV on a centre and 1 point on a share nine times in ten, but another choice of orbitals often changes a share by 10 to 60% of itself, and typically moves a centre by 0.1 eV, or by 0.3 for an early metal's d and 0.7 for a metal's p."}, "notes": ["Our DFT code projects the states on free atoms' orbitals, made orthogonal by Löwdin's method, and our own script averages over energy, so counts and shares are approximate.", "A shell's centre is the mean energy of the middle 80% of its filled states, over all its element's atoms, and its marks are the means around their 10% and 90% points. Its count includes its share of the bonds, so a formally empty shell has one too.", "Energies are from the valence-band top, and states are counted down to −12 eV. A shell may have gaps between its marks, so its centre is a mean and needn't be a level. Weight in a distant band can pull a mark far out, and the centre too.", "The shares of the highest filled and the lowest empty state are means over any states that are degenerate with them. Those within 0.3 eV can differ, since a flatter band nearby can outweigh that state.", "The remaining notes are on the crystal's structure and ground state.", "The gap in r²SCAN is typically 20 to 30% too narrow, by our tests."], "caution": "Some of these results are doubtful; see the notes after them.", "structure": {"cell": {"a": 8.022, "c": 7.511}, "sites": [["Mg", "2d", "1/3", "2/3", 0.0464], ["Mg", "2d", "1/3", "2/3", 0.4469], ["B", "2c", 0, 0, 0.1798], ["S", "6g", 0.0405, 0.3529, 0.7481], ["O", "1a", 0, 0, 0], ["O", "6g", 0.0553, 0.864, 0.2622], ["O", "6g", 0.1224, 0.6089, 0.2468], ["O", "6g", 0.1561, 0.4235, 0.9092], ["O", "6g", 0.1523, 0.4325, 0.5869]], "relaxed_in": "r²SCAN", "starting_structure": "a calculated one from the Open Quantum Materials Database"}, "values": {"filled_shells": {"B 2p": {"electrons_per_atom": 1.2, "centre_eV": -7.17, "lower_mark_eV": -10.0, "upper_mark_eV": -2.7}, "S 3p": {"electrons_per_atom": 1.2, "centre_eV": -6.44, "lower_mark_eV": -8.4, "upper_mark_eV": -3.3}, "O 2p": {"electrons_per_atom": 5.0, "centre_eV": -3.12, "lower_mark_eV": -7.6, "upper_mark_eV": -0.6}}, "shares_within_0.3_eV_of_the_valence_band_top_percent": {"O 2p": 98, "B 2p": 1, "the rest": 1}, "shares_within_0.3_eV_of_the_conduction_band_bottom_percent": {"O 2p": 7, "S 3p": 1, "the rest": 91}, "shares_of_the_highest_filled_state_percent": {"O 2p": 98, "B 2p": 1, "the rest": 1}, "shares_of_the_lowest_empty_state_percent": {"O 2p": 6, "the rest": 93}}, "ground_state": {"method": "r²SCAN", "program": "our DFT code", "energy_above_hull_meV_per_atom": 0, "magnetic_order": "none"}, "notes_on_the_results": {"notes": ["What a shell has below the lowest energy that is counted, as in the 2s bands of N, O and F, is left out, so its count can be short. That limit may run through a band here, so the marks and centres of B 2p may depend on it.", "The rest of the states lies in shells that aren't named, such as most elements' outer s, or in no orbital, as between the atoms. At the conduction-band bottom it is so large that the named shells are a poor description. Most metals' empty p shells aren't projected on, so their neighbours' counts and shares take in part of that weight."]}, "run_times": {"this_property": ["Our DFT code, r²SCAN single point with density of states (37 atoms, 4×4×4 k-mesh, 8×8×8 k-mesh for the density of states): 60 s on 16 vCPUs (AMD EPYC)."]}}